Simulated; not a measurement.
{"step": "Ta(NH2)Cp(CO)* → Ta(NH2)(Cp)* + CO*", "abbreviations": {"Cp": "cyclopentadienyl, C5H5"}, "face": "ε-TaN(10-11)", "about": "Part of a network of reactions for the thermal atomic layer deposition of TaN on itself. The slab was cut from the crystal at rev-vdW-DF2's lattice (a = 5.210, c = 2.913 Å), and is 9.2 Å thick, with its lowest 58% of atoms held and N outermost. In rev-vdW-DF2 it had the lowest surface energy of 12 endings with the film's own formula, of 4 low-index faces that aren't polar, each in its smallest cell. In rev-vdW-DF2's tests of this slab with Cl, CO and an adatom, a finer k-mesh than the energies' moved an energy of adsorption by up to 0.02 eV (0.7%), a wider cell (where the site was the same) by 0.006 eV (0.3%), and more held layers by 0.03 eV (1.1%), where the percentages are of those energies' mean size. Vibrations are taken on a rigid slab, so by the reduced mass the stretch of a bond to one of its N, other than H's, can be a quarter or more too low. The film is taken to be this form of the crystal, though it may grow in another, or be amorphous.", "method": "Plane-wave PAW DFT in our DFT code. rev-vdW-DF2 made the structures and vibrations, from starts that learned potentials proposed, and r²SCAN+rVV10, optB88-vdW and RPBE are single points on those structures. optB88-vdW is close kin to rev-vdW-DF2, so their agreement shows little, and RPBE has no dispersion, so it binds large fragments too weakly. A star marks what is adsorbed. Each fragment is alone in its cell on a clean face, where a film that grows is crowded and rough. Energies are electronic, with no zero-point energy unless they say so. The slab is Ta48N48, with its lowest 56 atoms held, in a cell of 1.12 nm² by 27.5 Å, with a dipole correction. Its k-mesh is 2×2 shifted for structures and 3×3 shifted for energies, which are extrapolated from a Gaussian smearing of 0.2 eV. Each energy had a search for lower electronic states. rev-vdW-DF2's also tested for a magnet, and the other methods have spin only where it found one. Wavenumbers are with the slab held still, so by the reduced mass the stretch of a bond to one of its atoms is too low, by up to about half where that atom is much the lighter. Reactants and products are each at their lowest found, and apart, from runs that aren't among those timed here. Atoms count as bonded within 1.22 times the sum of their covalent radii plus 0.1 Å, and hollows of different stacking aren't told apart.", "search": "The learned potential PET-MAD began 18 scans and 40 guesses with the bonds half made, and refined the lowest, which it also tried at 24 other places. Another learned potential climbed from 32 copies of the lowest tops. DFT tried 2 of the lowest paths, and a lower one may exist. Moves between sites and conformers are taken to be faster than the step. One calculator jumped between all these structures, which is the likely cause of any warning on its trajectory's energy.", "known_errors": ["Against 15 barriers of small molecules on Ru, Rh, Ir and NiAl, derived from measurements (three are those of functionals that match molecular beams, one of them RPBE), the mean absolute error was 0.41 eV (46% of the mean size) in rev-vdW-DF2, 0.50 (55%) in r²SCAN+rVV10, 0.35 (39%) in optB88-vdW and 0.16 (18%) in RPBE. On average rev-vdW-DF2 put the 7 from the gas 0.56 eV (77%) too low, the 5 splittings on the surface 0.29 eV (31%) too low and the 3 recombinations 0.28 eV (22%) too high. In rev-vdW-DF2, 29 differences between them of over 0.2 eV (0.87 on average) were 58% off, and 86% had the right sign. So rev-vdW-DF2 missed our pass mark (0.2 eV and 25%, with differences under 50% off and 85% right in sign). RPBE met it. Trends between faces are barely tested. No measured case had a halogen, a precursor or a large ligand, or was on Mo or a silicide.", "In all 26 whole reactions that were checked against tabulated enthalpies (of metal halides, carbonyls and RuO₄), all four methods put the way from the gaseous precursor to the film too far uphill, by a mean 1.6 to 1.9 eV a molecule (47% to 57% of the mean size). Their spread doesn't show this error, and how it's shared among the steps is unknown.", "A random 162 steps were searched again on PET-MAD alone, about three times as hard and from another seed. In rev-vdW-DF2 its top was over 0.1 eV lower (about 14% of a typical barrier) in 24, and that much higher in 11. Only 10 of the lower ones were converged saddles that lead to the products, and those were at most 0.5 eV lower.", "As a test of the program alone, VASP made r²SCAN+rVV10 single points on the same structures for 1099 steps of smaller fragments without spin. Its barriers differed from our DFT code's by a mean 0.004 eV (0.6% of their mean size), and by at most 0.03."], "outcome": "The top is a saddle that was converged on DFT's forces, with a negative curvature along its mode. DFT relaxations from its two sides gave the structures before and after it. Those could stop at 0.05 eV/Å, so either may be a shelf and no true minimum.", "top_above_the_reactants_eV": {"rev-vdW-DF2": 1.66, "r²SCAN+rVV10": 1.79, "optB88-vdW": 1.61, "RPBE": 1.59, "range": "0.20 eV, 12% of their mean size (0.18 eV without RPBE)"}, "reaction_energy_eV": {"rev-vdW-DF2": 0.82, "r²SCAN+rVV10": 0.88, "optB88-vdW": 0.85, "RPBE": 1.04, "range": "0.22 eV, 25% of their mean size (0.06 eV without RPBE)", "signs": "agree"}, "rates": {"about": "By transition-state theory, at kT/h over the highest in free energy of the top and the two sides, with no tunnelling, diffusion or count of equivalent paths. Where two fragments meet, a constant is per site, and is to be multiplied by both coverages. The adsorbate's atoms vibrate harmonically on a rigid slab, with imaginary modes and those under 50 cm⁻¹ raised to that, which understates the entropy of what is loosely bound.", "°C": [200, 300, 400], "forward": {"rev-vdW-DF2_zero_point_change_to_the_top_eV": -0.05, "rev-vdW-DF2_prefactor_over_the_top_at_300_°C_per_s": "1.3e+13", "log10_rate_constant_per_s": {"rev-vdW-DF2": [-4.1, -1.1, 1.1], "r²SCAN+rVV10": [-5.4, -2.1, 0.2], "optB88-vdW": [-3.5, -0.5, 1.5], "RPBE": [-3.3, -0.4, 1.6], "range": [2.1, 1.7, 1.4], "range_without_RPBE": [1.9, 1.6, 1.3]}}, "backward": {"rev-vdW-DF2_zero_point_change_to_the_top_eV": 0.05, "rev-vdW-DF2_prefactor_over_the_top_at_300_°C_per_s": "8.6e+12", "log10_rate_constant_per_s": {"rev-vdW-DF2": [3.4, 5.1, 6.3], "r²SCAN+rVV10": [2.8, 4.6, 5.8], "optB88-vdW": [4.4, 5.9, 7.0], "RPBE": [6.6, 7.7, 8.5], "range": [3.8, 3.1, 2.7], "range_without_RPBE": [1.6, 1.3, 1.2]}}}, "in_rev-vdW-DF2": {"apart": {"Ta(NH2)Cp(CO)*": "Ta to 2 N and 4 Ta; C to 2 Ta; O to 1 Ta; N to 1 Ta", "Ta(NH2)(Cp)*": "Ta to 2 N and 4 Ta; C to 1 Ta; N to 2 Ta", "CO*": "C to 3 Ta; O to 2 Ta"}, "along_the_path": {"before": {"eV_against_the_top_on_the_structures_mesh": -1.65, "parting_Ta1–C12_Å": 2.08, "bonded": "Ta to 2 N and 4 Ta; C to 2 Ta; O to 1 Ta; N to 1 Ta"}, "top": {"eV_against_the_top_on_the_structures_mesh": 0.0, "parting_Ta1–C12_Å": 3.33, "bonded": "Ta to 2 N and 4 Ta; C to 3 Ta; O to 1 Ta; N to 1 Ta"}, "after": {"eV_against_the_top_on_the_structures_mesh": -0.28, "parting_Ta1–C12_Å": 4.04, "bonded": "Ta to 2 N and 4 Ta; C to 2 Ta; O to 1 Ta; N to 1 Ta"}}, "at_the_top": {"bonds_to_the_slab_Å": {"Ta1–N(s)": [2.04, 2.16], "Ta1–Ta(s)": [2.91, 3.16, 3.18, 3.62], "C12–Ta(s)": [2.11, 2.3, 2.45], "O13–Ta(s)": [2.13], "N14–Ta(s)": [2.13]}, "own_bonds_Å": {"Ta1–C2": 2.47, "Ta1–C4": 2.42, "C2–C4": 1.43, "Ta1–C6": 2.43, "C4–C6": 1.42, "Ta1–C8": 2.45, "C6–C8": 1.43, "Ta1–C10": 2.49, "C2–C10": 1.42, "C8–C10": 1.42, "C12–O13": 1.32, "Ta1–N14": 2.19}, "bader_charge_e": -0.59, "bader_charges_e": {"Ta1": 1.69, "C2": -0.14, "C4": -0.16, "C6": -0.15, "C8": -0.16, "C10": -0.12, "C12": -0.23, "O13": -1.08, "N14": -1.27}, "work_function_eV": {"clean": 4.28, "with_it": 3.83}, "d_band_centre_of_the_bonded_atoms_when_clean_eV": 0.92, "largest_move_of_a_slab_atom_Å": 0.18, "wavenumbers_cm-1": "163i 67 70 92 104 139 160 169 224 263 268 282 290 367 448 517 553 573 589 592 733 774 799 801 821 829 833 889 897 1000 1014 1053 1063 1121 1152 1250 1359 1362 1421 1431 1477 3124 3135 3143 3152 3161 3295 3419", "structure_Å": "Ta1 0.00 0.00 1.21; C2 -1.78 -0.52 2.84; H3 -2.81 -0.56 2.50; C4 -1.11 0.67 3.25; H5 -1.55 1.66 3.27; C6 0.22 0.31 3.61; H7 0.98 0.99 3.97; C8 0.38 -1.09 3.37; H9 1.28 -1.68 3.53; C10 -0.86 -1.59 2.91; H11 -1.06 -2.62 2.62; C12 -3.09 1.05 0.56; O13 -3.14 2.01 1.47; N14 2.08 0.60 1.54; H15 2.23 1.59 1.76; H16 2.60 0.05 2.23; Ta(s) -1.57 0.33 -1.22; Ta(s) 0.40 2.94 -0.87; Ta(s) 0.49 -2.33 -0.87; N(s) 0.49 0.87 -0.71; Ta(s) 2.69 0.28 -0.48; N(s) -1.05 -1.32 0.05; Ta(s) -4.82 0.33 -0.77; Ta(s) -2.83 2.89 -0.45"}}, "run_times": ["a search for a fragment's poses with the learned potential PET-MAD (112 atoms): 1,338 s on 16 vCPUs (Intel Xeon).", "a search for a step's saddles with the learned potential PET-MAD (112 atoms): 1,312 s on 16 vCPUs (Intel Xeon).", "rev-vdW-DF2 search for a saddle and its ends in our DFT code, with the learned potential PET-MAD choosing the steps (112 atoms): 2,386 s on 16 vCPUs (Intel Xeon).", "rev-vdW-DF2 relaxation of a slab in our DFT code (96 atoms): 72 s on 16 vCPUs (AMD EPYC).", "rev-vdW-DF2 single point on a slab in our DFT code, with a search for lower electronic states, 3 runs (96 to 112 atoms): 88 to 1,033 s each on 16 vCPUs (AMD EPYC, Intel Xeon).", "r²SCAN+rVV10 single point on a slab in our DFT code, with a search for lower electronic states, 2 runs (96 to 112 atoms): 280 to 447 s each on 16 vCPUs (AMD EPYC).", "optB88-vdW single point on a slab in our DFT code, with a search for lower electronic states, 2 runs (96 to 112 atoms): 127 to 285 s each on 16 vCPUs (Intel Xeon).", "RPBE single point on a slab in our DFT code, with a search for lower electronic states, 2 runs (96 to 112 atoms): 103 to 435 s each on 16 vCPUs (Intel Xeon).", "searches for saddles and their ends with a learned potential, and not DFT (112 atoms): 35 s on one shared H100.", "rev-vdW-DF2 force constants of an adsorbate by finite differences in our DFT code, 3 runs (112 atoms): 1,668 to 4,933 s each on 16 vCPUs (Intel Xeon)."]}